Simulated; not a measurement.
{"formula": "VMoCoPt", "space_group": "Pmmm", "property": "magnetic ordering temperature, exchange couplings and magnons", "method": {"name": "r²SCAN linear response, with a classical Monte Carlo", "program": "The DFT code and UppASD 6.0.2"}, "notes": ["The spins are turned slightly, with all the electrons free to relax, and the energy is mapped on E = −Σ J e·e over pairs of unit vectors, so a positive J favours parallel spins.", "The Curie–Weiss temperature is much rougher than an ordering temperature, and can have the wrong sign where couplings compete.", "A coupling's neighbours are the number of such pairs that an atom of its first site has, on average.", "The values leave out spin–orbit coupling.", "The remaining notes are on the crystal's structure and ground state.", "r²SCAN puts the magnetic metals Cr, Fe and Co too low in energy beside many of their compounds, so one that has been made can seem unstable, most of all where that element is among its competing phases.", "r²SCAN can give a metal moments that are too large, or that the real one lacks, and can choose the wrong order."], "caution": "Some of these results are doubtful; see the notes after them.", "structure": {"cell": {"a": 3.653, "b": 3.834, "c": 3.859}, "sites": [["V", "1a", 0, 0, 0], ["Mo", "1f", 0.5, 0.5, 0], ["Co", "1g", 0, 0.5, 0.5], ["Pt", "1d", 0.5, 0, 0.5]], "relaxed_in": "r²SCAN", "starting_structure": "a calculated one from the Alexandria database"}, "values": {"neel_temperature_K": 252, "mean_field_temperature_K": 399, "curie_weiss_temperature_K": -146, "model_keeps_the_order": true, "magnon_bandwidth_meV": 245, "fastest_magnon_speed_km_per_s": 67, "slowest_magnon_speed_km_per_s": 24, "mean_spins_by_hirshfeld_partitioning_μB": {"Co": 1.24}, "chief_couplings": [{"pair": "Co–Co", "distance_Å": 3.65, "neighbours": 2, "spins": "parallel", "J_meV": 17.6}, {"pair": "Co–Co", "distance_Å": 3.83, "neighbours": 2, "spins": "opposed", "J_meV": 8.5}, {"pair": "Co–Co", "distance_Å": 3.86, "neighbours": 2, "spins": "opposed", "J_meV": -26.5}, {"pair": "Co–Co", "distance_Å": 5.3, "neighbours": 4, "spins": "opposed", "J_meV": -10.9}, {"pair": "Co–Co", "distance_Å": 5.44, "neighbours": 4, "spins": "parallel", "J_meV": -3.4}, {"pair": "Co–Co", "distance_Å": 8.26, "neighbours": 4, "spins": "opposed", "J_meV": 1.5}, {"pair": "Co–Co", "distance_Å": 8.26, "neighbours": 4, "spins": "opposed", "J_meV": 0.5}]}, "ground_state": {"method": "r²SCAN", "program": "dft", "energy_above_hull_meV_per_atom": 102, "magnetic_order": "antiferromagnetic"}, "notes_on_the_results": {"notes": ["In this calculation it is a metal. The spins of Co are given the atoms' own moments, by Hirshfeld's partitioning, since the DFT code's figure for the moment that turns with each is much smaller, or of the other sign. The magnons depend on that choice, and are rough.", "All of one atom's couplings add up to: Co +103 meV. In such a sum each counts as positive where it favours this order. The model fades them out between 12 and 24 Å, and each sum is of the faded ones, though the chief couplings are given whole. In the model, parallel spins lie 70 meV per spin above this order, with the structure held.", "In the model this order is stable against every small turn, so no spiral, canting or other order lies lower.", "Couplings that oppose this order cancel 34% of those that favour it. The Monte Carlo's figure is sensitive to errors in that share.", "The magnons are from linear spin-wave theory without anisotropy. The higher magnons would be broadened by the electrons' spin flips.", "The response is on a k-mesh of 1,000 points, with a smearing of 0.1 eV.", "A metal's distant couplings converge slowly. In our test on 142 metals of up to 16 atoms, by the force theorem, a k-mesh 1.5 times as fine, with the couplings faded out by 36 Å, changed the mean-field temperature by a median 1%. It changed those stiffnesses and magnon speeds that we would give as values by a median 3%, and one in ten by over 14%, and it reversed the order's stability against small turns in 9 of the metals."]}, "run_times": {"this_property": ["r²SCAN single point (8 atoms, 128 k-points, spin-polarised, light settings): 11 s on 4 vCPUs (AMD EPYC).", "r²SCAN single point with exchange couplings (8 atoms, 1,000 k-points, spin-polarised): 27 min on 8 vCPUs (Intel Xeon).", "UppASD, classical Heisenberg Monte Carlo temperature scan with the model's ground state and spin waves (2 spins and 1,052 couplings per cell, supercells of some thousands of spins): 8.9 min on 2 vCPUs (AMD EPYC).", "Together these used 3.9 vCPU-hours."]}}